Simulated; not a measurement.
{"formula": "VS2", "space_group": "R-3m", "property": "plasma frequency and Fermi velocity", "method": {"name": "r²SCAN+rVV10", "program": "The DFT code and BoltzTraP2 26.3.1", "known_error": "In our tests on 28 metals, its plasma frequencies missed the measured ones by 13% in the median and were mostly too high, most of all in the magnets Fe and FeSn, at 1.7 and 2.6 times the measured."}, "notes": ["BoltzTraP2 interpolated the bands from 4743 irreducible k-points. The sums over the Fermi surface are at 300 K, without spin–orbit coupling. The plasma frequency is Drude's, unscreened. All electrons are taken to have one mean free path λ, which isn't calculated. Correlations that make electrons heavier are left out.", "These are the figures of the magnetic order that is given, and can change much with that order.", "The remaining notes are on the crystal's structure and ground state.", "r²SCAN+rVV10 can give a metal moments that are too large, or that the real one lacks, and can choose the wrong order."], "caution": "Some of these results are doubtful; see the notes after them.", "values": {"plasma_frequency_eV": 0.66, "rms_fermi_velocity_1e5_m_per_s": 1.76, "resistivity_times_mean_free_path_1e-16_ohm_m2": 263, "lowest_plasma_frequency_eV": 0.32, "highest_plasma_frequency_eV": 0.77, "resistivity_times_mean_free_path_along_best_axis_1e-16_ohm_m2": 195, "resistivity_times_mean_free_path_along_worst_axis_1e-16_ohm_m2": 863, "spin_polarisation_of_current_percent": -21}, "structure": {"cell": {"a": 3.252, "c": 35.063}, "sites": [["V", "6c", 0, 0, 0.082], ["S", "6c", 0, 0, 0.2107], ["S", "6c", 0, 0, 0.3748]], "relaxed_in": "r²SCAN+rVV10", "starting_structure": "a calculated one from the Open Quantum Materials Database"}, "ground_state": {"method": "r²SCAN+rVV10", "program": "dft", "energy_above_hull_meV_per_atom": 31, "magnetic_order": "ferromagnetic", "kind_of_order_is_decided_in_this_method": false}, "notes_on_the_results": {"notes": ["The plasma frequency is 0.77 eV in the ab plane and 0.32 along c, with a root mean square of 0.66.", "The resistivity times λ is 195 × 10⁻¹⁶ Ω m² in the ab plane and 863 along c, with a harmonic mean of 263.", "The mean plasma frequency is 0.41 eV for the majority spin and 0.51 eV for the minority spin, which add in squares. In these sums the two spins have 0.06 and 0.04 states per eV and atom, with root-mean-square velocities of 1.41 and 2.21 × 10⁵ m/s. With one relaxation time, the current's spin polarisation is 21%, in favour of the minority spin.", "In this method it has few carriers, whose number rests on a slight overlap of the bands, so these figures are only rough.", "The remaining notes are on the crystal's structure and ground state.", "Another structure of this formula, one from the Materials Project in space group P6_3/mmc, lies 17 meV per atom below the crystal.", "The magnetic order is undecided, since the lowest states are too close to rank with confidence.", "The V ions lie on a symmetry axis and, by a rough count from the net moment, may have their d level partly filled, and no run started from a Jahn–Teller distortion that alternates from ion to ion. So r²SCAN+rVV10 could have missed a gap that needs such a distortion, or an order of the orbitals or charges.", "The ground state's bands, in r²SCAN+rVV10, touch or overlap only slightly, and that functional can close a real gap."]}, "run_times": {"this_property": ["r²SCAN+rVV10 single point with band energies, 14 runs (6 atoms, 1,600 k-points, spin-polarised): from 9 s (bands at 320 k-points) to 32 s (bands at 948 k-points) on 16 vCPUs, summing to 4.3 min.", "BoltzTraP2, band interpolation and Boltzmann transport, 4 runs (6 atoms, 12 bands): from 6 s (88 irreducible k-points) to 23 s (1,456 irreducible k-points) on 4 vCPUs (AMD EPYC), summing to 44 s.", "BoltzTraP2, band interpolation and Boltzmann transport (6 atoms, 12 bands, 4,743 irreducible k-points): 81 s on 32 vCPUs (Intel Xeon).", "Together these used 1.9 vCPU-hours."]}}